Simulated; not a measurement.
{"formula": "Ca5As3H", "space_group": "P6_3/mcm", "property": "electric field gradients and quadrupole couplings", "method": {"name": "r²SCAN", "program": "dft", "known_error": "In our tests on 74 crystals, 83 quadrupole couplings of various elements lay typically 10% from the measured ones, and within 25% four times in five, though small ones can be far off."}, "notes": ["The gradients are for atoms at rest. Vzz is the tensor's principal value of largest size. A coupling is the size of eQVzz/h, for the isotope's tabulated quadrupole moment Q (Stone, IAEA, INDC(NDS)-0833, 2021). A site's number counts its element's sites in the structure's order.", "Our tests had no ²H."], "caution": "Some of these results are doubtful; see the notes after them.", "values": {"sites": {"Ca1": {"Vzz_1e21_V_per_m2": 0.63, "asymmetry": 0.0, "isotope": "43Ca", "quadrupole_coupling_size_MHz": 0.621, "highest_NQR_line_MHz": 0.133}, "Ca2": {"Vzz_1e21_V_per_m2": -3.53, "asymmetry": 0.42, "isotope": "43Ca", "quadrupole_coupling_size_MHz": 3.49, "highest_NQR_line_MHz": 0.733}, "As": {"Vzz_1e21_V_per_m2": 3.68, "asymmetry": 0.96, "Vzz_axis": "along c", "isotope": "75As", "quadrupole_coupling_size_MHz": 27.6, "highest_NQR_line_MHz": 15.8}, "H": {"Vzz_1e21_V_per_m2": 0.054, "asymmetry": 0.0, "isotope": "2H", "quadrupole_coupling_size_MHz": 0.0038, "highest_NQR_line_MHz": 0.0028}}}, "structure": {"cell": {"a": 8.441, "c": 6.655}, "sites": [["Ca", "4d", "1/3", "2/3", 0], ["Ca", "6g", 0.2476, 0, 0.25], ["As", "6g", 0.6094, 0, 0.25], ["H", "2b", 0, 0, 0]], "relaxed_in": "r²SCAN", "starting_structure": "a calculated one from the Open Quantum Materials Database"}, "ground_state": {"method": "r²SCAN", "program": "dft", "energy_above_hull_meV_per_atom": 0, "magnetic_order": "none"}, "notes_on_the_results": {"notes": ["By Löwdin's projections, As's p orbital along the axis of Vzz holds 1.40 electrons, and the two across it 1.43 each on average. These counts move charge from anions to cations, so they compare only between sites with like neighbours, and to about 0.03 electron. In our tests an imbalance of under 0.2 electron followed the gradient poorly.", "Where the asymmetry is near 1, Vzz's sign and axis say little.", "The remaining notes are on the crystal's structure and ground state.", "At its size, the gap in r²SCAN is typically 20 to 40% too narrow, by our tests, and can be under half the real one."]}, "run_times": {"this_property": ["r²SCAN single point with electric field gradients (18 atoms, 150 k-points): 32 s on 4 vCPUs (Intel Xeon).", "r²SCAN single point (18 atoms, 150 k-points): 57 s on 4 vCPUs (Intel Xeon).", "Together these used 5.9 vCPU-minutes."]}}